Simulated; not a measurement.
{"formula": "Ba5Bi2OSe", "space_group": "P4/mmm", "property": "relaxed structure and formation energy", "method": {"name": "r²SCAN+rVV10", "program": "our DFT code"}, "notes": ["A learned potential took the relaxation's first steps, and DFT finished it. No distortion of lower symmetry was looked for, except any that an order of spins or orbitals brings, so the crystal may be unstable against one.", "The values with spin–orbit coupling rest on a further run, with no atom moved. All the others leave it out. In our tests on six compounds, our DFT code and VASP differed by 0.01 eV per atom on average in the coupling's effect on the formation energy.", "The hull is built from a list of measured and predicted phases of these elements, in the same method. Most of those were relaxed by a learned potential and then loosely by DFT, which in a few left the potential's cell as it was.", "Without spin–orbit coupling, which lowers free atoms of Tl, Pb, Bi and Po, the cohesive energy is too high.", "A label such as Ba1 counts that element's sites, in the structure's order.", "Our list of phases has no other structure of this formula, so none was compared.", "Its two gaps alone don't show whether spin–orbit coupling has inverted the bands.", "Without spin–orbit coupling, the gap in r²SCAN+rVV10 of a compound of Pb, Bi or Po can be far wider than the real one, as it is in PbTe and Bi₂Te₃.", "With spin–orbit coupling a gap in r²SCAN+rVV10 is usually too narrow, unless the bands are inverted, so it needn't be nearer the real one than the gap without."], "values": {"formation_energy_eV_per_atom": -1.824, "energy_above_hull_meV_per_atom": 53, "cohesive_energy_eV_per_atom": 4.24, "band_gap_eV": 0.77, "gap_is_direct": true, "least_direct_gap_eV": 0.77, "density_g_per_cm3": 5.91, "volume_Å3_per_atom": 37.48, "magnetic_order": "none", "formation_energy_with_spin_orbit_eV_per_atom": -1.813, "band_gap_with_spin_orbit_eV": 0.25, "least_direct_gap_with_spin_orbit_eV": 0.25, "dimensions_of_bonding": 3, "is_polar": false, "nearest_neighbours_Å": {"Ba–O": 2.59, "Ba–Se": 3.14, "Ba–Bi": 3.65}, "neighbours": {"Ba1": "2 Bi at 3.65 Å and 4 Se at 3.67 Å", "Ba2": "2 O at 2.59 Å (180° apart), 4 Ba at 3.67 Å and 4 Bi at 3.69 Å", "Ba3": "1 O at 3.13 Å, 1 Se at 3.14 Å (O–Ba–Se 180°) and 4 Bi at 3.70 Å", "Bi": "9 Ba (1 at 3.65, 4 at 3.69 and 4 at 3.70 Å)", "O": "6 Ba (4 at 2.59 and 2 at 3.13 Å) [OBa₆ octahedron, uneven bonds]", "Se": "6 Ba (2 at 3.14 and 4 at 3.67 Å, the nearest two 180° apart)"}, "lowest_mixture_of_other_formulas": [{"formula": "Ba4Bi2O", "space_group": "I4mm", "share_of_atoms": 0.778, "formation_energy_eV_per_atom": -1.729, "structure_is_from": "the Materials Project"}, {"formula": "BaSe", "space_group": "Fm-3m", "share_of_atoms": 0.222, "formation_energy_eV_per_atom": -2.395, "structure_is_from": "the Materials Project"}], "energy_above_that_mixture_meV_per_atom": 53}, "structure": {"cell": {"a": 5.183, "c": 12.556}, "sites": [["Ba", "1a", 0, 0, 0], ["Ba", "2e", 0, 0.5, 0.5], ["Ba", "2h", 0.5, 0.5, 0.2504], ["Bi", "2g", 0, 0, 0.2909], ["O", "1d", 0.5, 0.5, 0.5], ["Se", "1c", 0.5, 0.5, 0]], "relaxed_in": "r²SCAN+rVV10", "before_relaxation": {"source": "a calculated one from the Alexandria database", "space_group": "P4/mmm", "cell": {"a": 5.275, "c": 12.705}, "sites": [["Ba", "1a", 0, 0, 0], ["Ba", "2e", 0, 0.5, 0.5], ["Ba", "2h", 0.5, 0.5, 0.2493], ["Bi", "2g", 0, 0, 0.2905], ["O", "1d", 0.5, 0.5, 0.5], ["Se", "1c", 0.5, 0.5, 0]]}}, "notes_on_the_results": {"notes": ["Through its 4 Se, Ba1 shares edges with 4 Ba, and corners with 12 Ba (Ba–Se–Ba 90 to 180°). Through its 2 O, Ba2 shares corners with 10 Ba (Ba–O–Ba 90 to 180°). Through its 1 O and 1 Se, Ba3 shares corners with 10 Ba (Ba–O/Se–Ba 90 to 180°). That count leaves out Bi.", "The formation energy is relative to bcc Ba, rhombohedral Bi, O₂ molecules and trigonal Se.", "No moments survive from a start with parallel spins.", "The band gap is direct, at Γ."], "on_the_method": {"known_error": "On compounds with a large volume per atom in our tests, it missed measured formation enthalpies by 0.06 eV per atom and volumes by 1.7% on average. Its competing phases and elements may have used any of our builds. Put on one zero, their energies agreed within 0.13 meV per atom in nine of ten, but about one magnetic run in fifty ended in another state."}}, "run_times": {"relaxation_and_ground_state": ["The learned potential PET-MAD, first guess at the structure, which DFT may not use (9 atoms): 13 s on 4 vCPUs (AMD EPYC).", "Our DFT code, r²SCAN+rVV10 single point, 2 runs (9 atoms, 32 k-points): 12 s and 17 s (spin-polarised) on 4 vCPUs (Intel Xeon).", "Our DFT code, r²SCAN+rVV10 relaxation (9 atoms, 64 k-points, 6 steps): 37 s on 4 vCPUs (Intel Xeon).", "Our DFT code, r²SCAN+rVV10 relaxation (9 atoms, 100 k-points, 2 steps): 9 s on 16 vCPUs (Intel Xeon).", "Our DFT code, r²SCAN+rVV10 single point with band energies (9 atoms, 72 k-points, bands at 63 k-points): 16 s on 16 vCPUs (Intel Xeon).", "Our DFT code, r²SCAN+rVV10 single point with band energies (9 atoms, 72 k-points, bands at 3 k-points): 14 s on 4 vCPUs (Intel Xeon).", "Our DFT code, r²SCAN+rVV10+SOC single point with band energies, 2 runs (9 atoms, 32 k-points): 12 s (bands at 8 k-points) and 20 s (with a search for the band edges over many further k-points) on 16 vCPUs (Intel Xeon).", "Together these used 21 vCPU-minutes."]}}